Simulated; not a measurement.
{"formula": "YMgPdPt", "space_group": "F-43m", "property": "optical response and colour of a metal", "method": {"name": "r²SCAN", "program": "dft", "known_error": "In our tests on 21 metals, its reflectance near 633 nm missed the measured one by 4 percentage points in the median, but by 19 to 28 in copper, TiN and AuAl₂, and in an earlier test by 38 in VN."}, "notes": ["The spectrum is that of independent particles, without local fields or spin–orbit coupling. The free electrons' damping isn't calculated, but taken as 0.1 eV. The transitions between bands are smeared by 0.1 eV, and their lifetimes, which would smooth peaks and dips, are left out.", "A reflectance is a flat surface's at normal incidence, and the colour is that of its mirror reflection in daylight. They and ε are means over polarisations. The film is free-standing and has that mean ε, and the sunlight is AM1.5G. The sphere is far smaller than the wavelength, and a value for a range is a mean over photon energy.", "The lowest plasmon is taken as the first energy at which ε₁ rises through zero with an ε₂ under 2, or under 5 if that zero is sharp. The strongest peak of energy loss can lie far higher. Over 8 eV ε₁ often grazes zero, so the plasmon can be many eV wide, and another zero could have counted. Its energy hasn't been tested against measurement."], "structure": {"cell": {"a": 6.695}, "sites": [["Y", "4a", 0, 0, 0], ["Mg", "4b", 0.5, 0.5, 0.5], ["Pd", "4c", 0.25, 0.25, 0.25], ["Pt", "4d", 0.75, 0.75, 0.75]], "relaxed_in": "r²SCAN", "starting_structure": "a calculated one from the Alexandria database"}, "values": {"unscreened_plasma_energy_of_free_electrons_eV": 6.06, "lowest_plasmon_eV": 11.63, "interband_onset_eV": null, "reflectance_percent": {"450 nm": 39, "550 nm": 67, "633 nm": 70, "650 nm": 70}, "permittivity_at_633_nm": {"ε1": -11, "ε2": 9.3}, "interband_ε2": {"0.5 eV": 84, "0.75 eV": 60, "1 eV": 24, "1.25 eV": 13, "1.5 eV": 7.5, "2 eV": 8.4, "3 eV": 4.8, "5 eV": 5.8}, "plasmonic_quality_−ε1/ε2_at_633_nm": 1.1, "colour_CIELAB": {"L*": 85, "a*": -5, "b*": 24, "C*": 25}, "sunlight_absorbed_by_an_opaque_piece_percent": 28, "daylight_through_a_10_nm_film_percent": 47, "absorption_of_a_small_sphere_in_water_um2_per_um3": {"400 to 700 nm": 37, "700 to 1350 nm": 3.7}, "mean_interband_ε2_from_800_to_2500_nm": 36}, "ground_state": {"method": "r²SCAN", "program": "dft", "energy_above_hull_meV_per_atom": 82, "magnetic_order": "none"}, "notes_on_the_results": {"notes": ["The mean ε₁ first rises through zero at 2.99 eV, but with an ε₂ of 4.9 that is too damped to count as a plasmon. With such a loss a zero counts only if its width is under a fifth of its energy, and this one's width is 1.38 eV. The lowest zero that is sharp, or has little loss, is the plasmon at 11.63 eV.", "Up to 8 eV, the mean ε₂ of the transitions between bands has local peaks of 9.9 at 1.9 eV, 8.6 at 4.0 eV and 6.9 at 6.2 eV. It is already over 1 at 0.3 eV, the lowest energy that is looked at, so no onset is given. A clear window, in which it stays under 1 just above the plasmon, is looked for only where the plasmon lies under 5 eV.", "Between 0.5 and 5 eV, a small sphere of it in water absorbs with its most prominent peak at 2.61 eV, where its cross-section for each volume is 58 μm² per μm³ and ε is −2.9 + 4.7i. The sphere's plasmon needs ε₁ near −3.5 and a small ε₂."]}, "run_times": {"this_property": ["r²SCAN single point with independent-particle optics (4 atoms, 9×9×9 k-mesh, 68 bands, k·p interpolation between the k-points): 39 s on 4 vCPUs (Intel Xeon)."]}}